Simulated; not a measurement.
{"formula": "PdGeO4", "space_group": "C2/m", "property": "lattice thermal conductivity", "of": {"temperature_K": 300}, "method": {"name": "the phonons' Boltzmann equation with three-phonon, four-phonon and isotope scattering, and wave-like tunnelling between branches, on forces from r²SCAN+rVV10", "program": "The DFT code, phono3py 4.13 and FourPhonon 1.3, with our own scripts for the force constants", "known_error": "In our test of r²SCAN+rVV10 near 300 K on 14 crystals of layers or chains, and none of molecules, it was typically a factor of 1.4 from the measured value, and mostly too high."}, "notes": ["The conductivity is a mean over directions, for the perfect lattice as it is at 0 K, whether or not that survives to this temperature.", "The force constants were fitted to the forces in 244 randomly displaced supercells, with Born charges found by perturbation theory with r²SCAN.", "Across weak bonds the value is the least sure: in three layered crystals, other random supercells moved it by 11 to 24%, and the ratio of the best direction to the worst by up to 37%.", "The strongest bonds set the cubic forces' share, which says little of a loosely held atom.", "The carriers' medians are weighted by the heat that each mode carries, and that of the free path needn't be the product of the other two. These medians follow whichever modes still carry the heat, so more scattering can raise them.", "The carriers' speed along a direction is only its part that way, and the figures that name no direction are of the mean.", "Branches are counted from the lowest at each wavevector.", "The phonons' mesh has 2,090 wavevectors, and a listed mode's share of the heat is that of all its equivalent wavevectors together. The modes nearest Γ also stand for the longer waves that the mesh misses, so their shares, and those of the lowest frequencies, depend on the mesh.", "The grains' walls are taken to scatter every phonon. The values by axis within one grain include tunnelling.", "The crystal is taken as perfectly ordered, and any mixing of its elements on one kind of site, as in a solid solution, would usually lower the conductivity, and greatly if their masses differ widely.", "An element's sites are numbered in the order in which the structure lists them.", "Wavevectors q are in the reciprocal axes of the conventional cell.", "The remaining notes are on the crystal's structure and ground state.", "In our tests on compounds of Rh, Ir, Pd, Pt or Au with oxygen or a halogen, the gap in r²SCAN+rVV10 was typically 30 to 50% narrower than HSE06's, which may itself be too wide."], "structure": {"cell": {"a": 8.943, "b": 2.937, "c": 5.132, "beta": 101}, "sites": [["Pd", "2a", 0, 0, 0], ["Ge", "2d", 0, 0.5, 0.5], ["O", "4i", 0.1097, 0, 0.3792], ["O", "4i", 0.3891, 0, 0.1441]], "relaxed_in": "r²SCAN+rVV10", "starting_structure": "a calculated one from the Alexandria database"}, "values": {"conductivity_W_per_m_K": 61, "conductivity_by_axis_W_per_m_K": {"a": 6.9, "b": 89, "c": 92}, "principal_conductivities_W_per_m_K": [3.7, 89, 92], "isotopically_pure_conductivity_W_per_m_K": 65, "conductivity_in_100_nm_grains_W_per_m_K": 28, "conductivity_by_axis_within_one_100_nm_grain_W_per_m_K": {"a": 3.1, "b": 42, "c": 41}, "frequency_below_which_heat_is_carried_in_100_nm_grains_cm-1": {"50%": 132, "90%": 280}, "percent_of_heat_by_the_lowest_three_branches_in_100_nm_grains": 69, "lattice_thermal_diffusivity_mm2_per_s": 23, "isochoric_heat_capacity_MJ_per_m3_K": 2.61, "heat_carriers": {"median_free_path_nm": 100, "median_speed_km_per_s": 4.7, "median_lifetime_ps": 20, "percent_of_heat_capacity_that_carries_half_the_heat": 2.7}, "heat_carriers_along_the_best_direction": {"median_speed_km_per_s": 4.1, "median_lifetime_ps": 20, "percent_of_heat_capacity_that_carries_half_the_heat": 1.5}, "heat_carriers_along_the_worst_direction": {"median_speed_km_per_s": 1.6, "median_lifetime_ps": 55, "percent_of_heat_capacity_that_carries_half_the_heat": 0.21}, "frequency_below_which_heat_is_carried_cm-1": {"50%": 98, "90%": 233}, "percent_of_heat_by_frequency_cm-1": {"0 to 50": 19, "50 to 100": 33, "100 to 150": 23, "150 to 200": 9, "200 to 250": 8, "250 to 300": 4, "over 300": 4}, "percent_of_heat_by_branch": {"1": 18, "2": 27, "3": 36, "4": 9, "5": 6, "6": 2, "7 to 18": 2}, "modes_that_carry_the_most_heat": [{"branch": 3, "at": "q = (1/5, 1/19, 0)", "equivalent_wavevectors": 4, "frequency_cm-1": 48, "speed_km_per_s": 7.3, "lifetime_ps": 120, "percent_of_heat": 2.4}, {"branch": 3, "at": "q = (0, 0, 1/11)", "equivalent_wavevectors": 2, "frequency_cm-1": 49, "speed_km_per_s": 8.3, "lifetime_ps": 190, "percent_of_heat": 2.4}, {"branch": 3, "at": "q = (1/5, 0, −1/11)", "equivalent_wavevectors": 2, "frequency_cm-1": 51, "speed_km_per_s": 8.0, "lifetime_ps": 130, "percent_of_heat": 1.8}, {"branch": 3, "at": "q = (0, 1/19, 0)", "equivalent_wavevectors": 2, "frequency_cm-1": 46, "speed_km_per_s": 7.7, "lifetime_ps": 150, "percent_of_heat": 1.7}, {"branch": 2, "at": "q = (0, 1/19, 1/11)", "equivalent_wavevectors": 4, "frequency_cm-1": 42, "speed_km_per_s": 4.9, "lifetime_ps": 170, "percent_of_heat": 1.4}, {"branch": 3, "at": "q = (0, 1/19, 1/11)", "equivalent_wavevectors": 4, "frequency_cm-1": 68, "speed_km_per_s": 7.9, "lifetime_ps": 64, "percent_of_heat": 1.3}, {"branch": 3, "at": "q = (1/5, 1/19, −1/11)", "equivalent_wavevectors": 4, "frequency_cm-1": 68, "speed_km_per_s": 7.8, "lifetime_ps": 58, "percent_of_heat": 1.2}, {"branch": 3, "at": "q = (1/5, 0, 1/11)", "equivalent_wavevectors": 2, "frequency_cm-1": 52, "speed_km_per_s": 7.8, "lifetime_ps": 110, "percent_of_heat": 1.2}], "heat_capacity_weighted_anharmonic_linewidth_percent_of_frequency": 0.72, "cubic_forces_at_classical_thermal_displacements_percent_of_harmonic": 12, "four_phonon_percent_of_heat_carrying_phonons_scattering": 3, "tunnelling_percent_of_conductivity": 0}, "ground_state": {"method": "r²SCAN+rVV10", "program": "dft", "energy_above_hull_meV_per_atom": 95, "magnetic_order": "none"}, "notes_on_the_results": {"notes": ["The direction of the lowest principal value lies along the normal to b and c.", "The conductivity would be 5% higher without four-phonon scattering, and 14% lower in the relaxation-time approximation.", "Our own correction for the longest sound waves, which phono3py's mesh samples poorly, gives 8% of the conductivity.", "By the fitted force constants, the lowest optical mode at Γ is 182 cm⁻¹, moving the atoms mostly along a, with 53% of its kinetic energy on Ge and 38% on Pd; and the lowest mode of the waves that double the cell, at the zone-boundary point q = (1, 0, 0), is 40 cm⁻¹, moving the atoms mostly along b, with 44% of its kinetic energy on Pd, 31% on Ge and 26% on O (13% on O2 and 13% on O1). Under 40 cm⁻¹ the fit can be off by tens of cm⁻¹, and can hide a weak instability. A mode can be low because its atoms are heavy, so these shares needn't show which atom is held most loosely.", "A separate calculation of its harmonic spectrum, by frozen waves, found no imaginary mode at its own wavevectors."]}, "run_times": {"this_property": ["Drawing of randomly displaced supercells: 2 s on 4 vCPUs (AMD EPYC).", "r²SCAN+rVV10 single point, 44 runs: from 5 s (30 atoms, 24 k-points) to 11 s (30 atoms, 3×3×3 k-mesh) on 16 vCPUs (AMD EPYC), summing to 5.8 min.", "r²SCAN+rVV10 single point, 204 runs: from 9 s (18 atoms, 3×3×3 k-mesh) to 28 s (30 atoms, 18 k-points) on 4 vCPUs (AMD EPYC), summing to 49 min.", "r²SCAN DFPT permittivity and Born charges with their ground state (6 atoms, 240 k-points, further k-points of its own for the field's response): 8 s on 16 vCPUs (AMD EPYC).", "phono3py and FourPhonon, phonon Boltzmann transport with three-phonon scattering and randomly sampled four-phonon processes, after a fit of force constants to given forces (6 atoms, 2,090 three-phonon q-points): 6.3 min on 16 vCPUs (AMD EPYC).", "Together these used 6.6 vCPU-hours."]}}